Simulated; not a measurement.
{"material": "amorphous Al₀.₅Ti₀.₅O₁.₅N₀.₁₇ on monolayer WSe₂", "family": "amorphous insulators on monolayer channels", "design": {"channel": "WSe2", "host": "Al", "guest": "Ti", "share": 0.5, "nitrogen": 0.1}, "what": "one cell of amorphous Al₀.₅Ti₀.₅O₁.₅N₀.₁₇", "formula": "Al21Ti21N7O63", "method": "Quenched from the melt with the learned potential PET-MAD, which also gave the vibrations, and relaxed with its cell in r²SCAN (our DFT code). The gap with vibrations is from one snapshot, so its difference from the gap at rest is noisy. A gap is at Γ. It passes over one filled level for every 20 anions, and up to as many empty ones that are spread over fewer than ten atoms. The optical permittivity is from r²SCAN in VASP.", "check_against_measurements": {"summary": "This method failed its check, against 20 barriers for holes by photoemission on MoS₂ and WS₂ of one or more layers. A change of insulator was 1.31 eV off (root mean square), where 0.5 was allowed and predicting no change gives 1.28. The values were 1.0 eV off, and the worst, one each of TiO₂ and ZnO, 2.5 eV. Three changes of channel on silica were 0.95 eV off, against 0.57. Six conduction edges by internal photoemission were from 0.4 eV too low to 1.4 eV too high. These figures are from before hydrogen was tethered to the anions in the melt. The channel's gap, which the barrier for electrons subtracts, is unchecked, as are the density, the permittivity and the bonds.", "properties": {}}, "caveats": ["By our own rule, a cell is partly crystallised if its cations' strongest Bragg peak is over half a perfect crystal's. Glassy ones have 0.15 to 0.4 of it, and some lie between.", "The hybrid's gaps of these glasses can miss those of real films by about 2 eV either way. Silica's is 9.9 eV against a measured 8.9 (Afanas'ev and Stesmans, 2000)."], "quench_ps": 14.1, "partly_crystallised": false, "density_g_cm3": 3.047, "optical_permittivity_zz": 3.726, "gap_ev": {"r2scan": 3.284, "hse06": 4.495, "dielectric_dependent_pbe0": 5.442, "dielectric_dependent_pbe0_with_vibrations": 4.978}, "cations": {"Al": {"anions_around": 4.19, "median_bond_angstrom": 1.786}, "Ti": {"anions_around": 5.143, "median_bond_angstrom": 1.938}}, "largest_force_left_ev_angstrom": 0.039, "structure_from_learned_potential": {"lattice_angstrom": [[11.337, 0.0, 0.0], [0.0, 11.337, 0.0], [0.0, 0.0, 11.337]], "sites_fractional": [["Ti", 0.8401, 0.3884, 0.9363], ["Al", 0.8735, 0.0094, 0.9141], ["O", 0.9561, 0.0946, 0.2347], ["Ti", 0.454, 0.5919, 0.5771], ["N", 0.6029, 0.8612, 0.3651], ["O", 0.7179, 0.0837, 0.1929], ["Ti", 0.2799, 0.1565, 0.7798], ["Ti", 0.4229, 0.6201, 0.0277], ["Ti", 0.7266, 0.5577, 0.7174], ["O", 0.5359, 0.0399, 0.4866], ["Al", 0.6737, 0.9463, 0.5017], ["O", 0.1292, 0.8732, 0.1628], ["O", 0.2422, 0.9993, 0.7563], ["O", 0.5371, 0.6777, 0.9388], ["O", 0.3805, 0.2933, 0.8575], ["O", 0.8982, 0.4915, 0.3685], ["O", 0.7848, 0.2982, 0.0508], ["O", 0.6427, 0.4044, 0.2198], ["O", 0.6623, 0.6167, 0.34], ["Ti", 0.1084, 0.5776, 0.0414], ["O", 0.3619, 0.0846, 0.9121], ["O", 0.7358, 0.4733, 0.8548], ["O", 0.144, 0.7025, 0.6734], ["Ti", 0.3249, 0.1612, 0.2916], ["O", 0.7861, 0.0125, 0.4028], ["Ti", 0.0094, 0.1926, 0.71], ["N", 0.8669, 0.8366, 0.2417], ["O", 0.9759, 0.4602, 0.9898], ["O", 0.7453, 0.4866, 0.5504], ["Ti", 0.0831, 0.9281, 0.7561], ["O", 0.8026, 0.5949, 0.1457], ["Al", 0.516, 0.3559, 0.1489], ["Ti", 0.5562, 0.1357, 0.6265], ["Al", 0.4774, 0.1899, 0.9178], ["O", 0.7389, 0.0863, 0.9456], ["O", 0.3464, 0.5536, 0.8726], ["Al", 0.1862, 0.6375, 0.534], ["Ti", 0.7533, 0.5093, 0.272], ["O", 0.0368, 0.9435, 0.3808], ["Al", 0.8121, 0.8169, 0.7216], ["Al", 0.8137, 0.2386, 0.5307], ["Ti", 0.7157, 0.912, 0.2451], ["O", 0.2528, 0.6696, 0.0789], ["O", 0.4055, 0.3147, 0.2526], ["O", 0.2036, 0.135, 0.2026], ["O", 0.813, 0.2576, 0.3799], ["Al", 0.2777, 0.8088, 0.1617], ["O", 0.4804, 0.6479, 0.1714], ["N", 0.658, 0.2516, 0.5815], ["Ti", 0.3316, 0.9117, 0.8931], ["Al", 0.2571, 0.6418, 0.7776], ["O", 0.2429, 0.4882, 0.3749], ["O", 0.4919, 0.7298, 0.6418], ["O", 0.4466, 0.0642, 0.254], ["Al", 0.2724, 0.1408, 0.5348], ["Al", 0.6505, 0.0107, 0.8208], ["O", 0.9391, 0.9335, 0.033], ["Al", 0.0208, 0.6577, 0.7557], ["Ti", 0.8369, 0.7484, 0.1098], ["N", 0.0725, 0.9292, 0.5939], ["Al", 0.8185, 0.1309, 0.3032], ["O", 0.4798, 0.4296, 0.4787], ["O", 0.0713, 0.3231, 0.2922], ["O", 0.0673, 0.5375, 0.5042], ["N", 0.6968, 0.7093, 0.7498], ["O", 0.3025, 0.5714, 0.6283], ["O", 0.7779, 0.9196, 0.8296], ["O", 0.1528, 0.2529, 0.8214], ["Ti", 0.5283, 0.7091, 0.3147], ["O", 0.6916, 0.8271, 0.1114], ["Ti", 0.44, 0.9551, 0.3682], ["Al", 0.0652, 0.8444, 0.0207], ["N", 0.2889, 0.0163, 0.4318], ["O", 0.0793, 0.5508, 0.1942], ["O", 0.9949, 0.7062, 0.0339], ["O", 0.2979, 0.2535, 0.4329], ["O", 0.3513, 0.8768, 0.0424], ["Al", 0.3367, 0.4163, 0.934], ["O", 0.5497, 0.2283, 0.0511], ["Al", 0.1689, 0.9021, 0.459], ["Al", 0.361, 0.3904, 0.3875], ["O", 0.5681, 0.5042, 0.6719], ["Al", 0.6986, 0.1725, 0.0658], ["N", 0.9885, 0.0574, 0.8038], ["Al", 0.6101, 0.4012, 0.5573], ["O", 0.9342, 0.2973, 0.8351], ["O", 0.3503, 0.7689, 0.8133], ["O", 0.1594, 0.87, 0.9051], ["O", 0.1978, 0.4186, 0.0057], ["Ti", 0.9363, 0.9677, 0.5162], ["O", 0.2001, 0.7555, 0.4413], ["O", 0.0409, 0.2206, 0.0495], ["Ti", 0.0743, 0.3258, 0.9455], ["O", 0.3784, 0.8277, 0.2803], ["O", 0.9268, 0.3344, 0.5927], ["O", 0.9059, 0.5765, 0.6852], ["O", 0.6552, 0.0044, 0.6564], ["Ti", 0.9133, 0.4836, 0.5371], ["O", 0.1197, 0.6015, 0.8624], ["O", 0.44, 0.6507, 0.4287], ["Al", 0.0644, 0.2013, 0.1999], ["O", 0.3831, 0.1655, 0.6462], ["O", 0.5692, 0.1458, 0.803], ["Al", 0.9968, 0.938, 0.2316], ["O", 0.5259, 0.9132, 0.8466], ["O", 0.8128, 0.8664, 0.5711], ["O", 0.9587, 0.7977, 0.7778], ["Ti", 0.5347, 0.7591, 0.7986], ["O", 0.1499, 0.1701, 0.6263], ["O", 0.9043, 0.1184, 0.5844], ["Ti", 0.0848, 0.4727, 0.3336], ["O", 0.4426, 0.4494, 0.0464]]}, "structure_after_r2scan": {"lattice_angstrom": [[11.111, -0.137, -0.039], [-0.137, 11.579, -0.226], [-0.039, -0.226, 11.349]], "sites_fractional": [["Ti", 0.8344, 0.382, 0.9295], ["Al", 0.8733, 0.0012, 0.919], ["O", 0.9586, 0.0917, 0.2369], ["Ti", 0.4528, 0.5919, 0.5754], ["N", 0.6017, 0.8628, 0.3643], ["O", 0.717, 0.0828, 0.1933], ["Ti", 0.2799, 0.1488, 0.7783], ["Ti", 0.427, 0.6166, 0.0259], ["Ti", 0.7262, 0.5566, 0.7173], ["O", 0.5387, 0.0436, 0.4843], ["Al", 0.6727, 0.9487, 0.5006], ["O", 0.13, 0.872, 0.1623], ["O", 0.2489, 0.9898, 0.7545], ["O", 0.5425, 0.6785, 0.9409], ["O", 0.3806, 0.2875, 0.8585], ["O", 0.8935, 0.4954, 0.3622], ["O", 0.7798, 0.2996, 0.0466], ["O", 0.6416, 0.4122, 0.2221], ["O", 0.6619, 0.6277, 0.3458], ["Ti", 0.1055, 0.5775, 0.038], ["O", 0.364, 0.0829, 0.9126], ["O", 0.7355, 0.4706, 0.8508], ["O", 0.1459, 0.7143, 0.6827], ["Ti", 0.3293, 0.16, 0.2883], ["O", 0.7879, 0.0123, 0.4035], ["Ti", 0.0109, 0.1744, 0.7247], ["N", 0.8632, 0.8392, 0.2405], ["O", 0.9727, 0.4569, 0.9835], ["O", 0.7404, 0.4896, 0.5482], ["Ti", 0.0892, 0.9175, 0.7543], ["O", 0.796, 0.6024, 0.1426], ["Al", 0.5161, 0.3572, 0.1467], ["Ti", 0.56, 0.1378, 0.6286], ["Al", 0.4789, 0.1901, 0.9189], ["O", 0.7412, 0.0814, 0.9506], ["O", 0.3491, 0.547, 0.8688], ["Al", 0.1838, 0.6516, 0.5405], ["Ti", 0.7509, 0.5224, 0.2714], ["O", 0.0359, 0.9457, 0.3823], ["Al", 0.8107, 0.8166, 0.7172], ["Al", 0.8182, 0.2438, 0.5347], ["Ti", 0.7113, 0.9131, 0.2407], ["O", 0.2558, 0.6717, 0.0736], ["O", 0.406, 0.3109, 0.2494], ["O", 0.2031, 0.1355, 0.1996], ["O", 0.8136, 0.252, 0.3845], ["Al", 0.2801, 0.8102, 0.1572], ["O", 0.4832, 0.6491, 0.1706], ["N", 0.6595, 0.2572, 0.5876], ["Ti", 0.338, 0.9125, 0.8962], ["Al", 0.2598, 0.6393, 0.7814], ["O", 0.2459, 0.4833, 0.3623], ["O", 0.4934, 0.7276, 0.6452], ["O", 0.4475, 0.0599, 0.2517], ["Al", 0.2746, 0.1455, 0.5331], ["Al", 0.651, 0.0127, 0.8193], ["O", 0.9375, 0.9257, 0.0341], ["Al", 0.0199, 0.6602, 0.7591], ["Ti", 0.8326, 0.7502, 0.1067], ["N", 0.0704, 0.9305, 0.5935], ["Al", 0.8197, 0.1271, 0.3071], ["O", 0.4783, 0.4312, 0.4763], ["O", 0.0655, 0.3258, 0.2926], ["O", 0.0689, 0.549, 0.4961], ["N", 0.6989, 0.7063, 0.7509], ["O", 0.2969, 0.5762, 0.628], ["O", 0.7753, 0.9203, 0.8238], ["O", 0.1517, 0.2365, 0.8345], ["Ti", 0.5241, 0.7109, 0.3184], ["O", 0.6859, 0.8276, 0.1071], ["Ti", 0.4382, 0.9578, 0.3658], ["Al", 0.0655, 0.841, 0.0187], ["N", 0.2886, 0.0203, 0.4291], ["O", 0.0785, 0.5496, 0.1887], ["O", 0.9938, 0.7043, 0.0313], ["O", 0.299, 0.2529, 0.4317], ["O", 0.3553, 0.8845, 0.0458], ["Al", 0.3388, 0.4139, 0.9295], ["O", 0.5494, 0.2271, 0.0552], ["Al", 0.1689, 0.9056, 0.4586], ["Al", 0.3595, 0.3871, 0.3831], ["O", 0.5632, 0.5048, 0.6734], ["Al", 0.6997, 0.1711, 0.0695], ["N", 0.9927, 0.0443, 0.8106], ["Al", 0.6062, 0.4006, 0.5586], ["O", 0.9303, 0.2844, 0.8324], ["O", 0.355, 0.7633, 0.8224], ["O", 0.1621, 0.8676, 0.9056], ["O", 0.1975, 0.4205, 0.0011], ["Ti", 0.9341, 0.972, 0.5183], ["O", 0.202, 0.7629, 0.4485], ["O", 0.0332, 0.2252, 0.0553], ["Ti", 0.0717, 0.3221, 0.9498], ["O", 0.3768, 0.8255, 0.2806], ["O", 0.93, 0.3486, 0.5835], ["O", 0.9057, 0.5788, 0.6832], ["O", 0.6548, 0.0077, 0.6555], ["Ti", 0.9112, 0.4889, 0.5317], ["O", 0.1193, 0.5992, 0.859], ["O", 0.4347, 0.6503, 0.4305], ["Al", 0.0634, 0.2021, 0.2026], ["O", 0.3872, 0.1632, 0.6462], ["O", 0.5747, 0.1464, 0.8061], ["Al", 0.9983, 0.9393, 0.2315], ["O", 0.5261, 0.9136, 0.8473], ["O", 0.8099, 0.8695, 0.5699], ["O", 0.9563, 0.7968, 0.7789], ["Ti", 0.5372, 0.7586, 0.8034], ["O", 0.1574, 0.1644, 0.6345], ["O", 0.9041, 0.1239, 0.5909], ["Ti", 0.0856, 0.4753, 0.3288], ["O", 0.4456, 0.4481, 0.0447]]}, "run_times": ["r²SCAN and HSE06 on the channel in our DFT code, 2 runs (3 to 12 atoms): 24 to 45 s each on 16 vCPUs (AMD EPYC, Intel Xeon).", "melt, quench and vibrations of the glass with PET-MAD, 6 runs (112 atoms): 2,227 to 2,305 s each on 4 vCPUs (AMD EPYC).", "r²SCAN relaxation of the glass in our DFT code, 6 runs (112 atoms): 220 to 938 s each on 16 vCPUs (AMD EPYC).", "levels of the glass in our DFT code, once with HSE06 and twice with dielectric-dependent PBE0, 6 runs (112 atoms): 280 to 652 s each on 16 vCPUs (AMD EPYC).", "melt and quench of the film with PET-MAD, 16 runs (145 atoms): 2,297 to 2,906 s each on 4 vCPUs (AMD EPYC, Intel Xeon).", "relaxation of the sheet on the film with PET-MAD and D3, 16 runs (181 atoms): 449 to 1,106 s each on 4 vCPUs (AMD EPYC, Intel Xeon).", "r²SCAN+rVV10 relaxation of the stack in our DFT code, 16 runs (181 atoms): 94 to 203 s each on 16 vCPUs (AMD EPYC, Intel Xeon)."]}